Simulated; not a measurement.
{"formula": "PbO", "space_group": "Aem2", "property": "electronic permittivity and Born charges", "method": {"name": "HSE06 perturbation theory, with the ions held, on the structure from r²SCAN+rVV10", "program": "dft", "known_error": "In our tests of HSE06 on 19 crystals without moments, the electronic permittivity was typically 2% from the measured one, and at worst 35% too low."}, "notes": ["The indices and the reflectance, at normal incidence, hold well below the gap and above the vibrations, and the polarisability is by Clausius and Mossotti's relation. A single permittivity is a mean over directions, and the single index and the reflectance follow from the mean electronic permittivity. The principal indices are listed lowest first, and the birefringence is their spread.", "Tensors have x along a and y in the plane of a and b, and a Born tensor is that of the atom at its site's listed position, with a row for each direction of the field.", "The structure's stability wasn't tested in HSE06.", "The values leave out spin–orbit coupling.", "The remaining notes are on the crystal's structure and ground state.", "The gap in r²SCAN+rVV10 is typically 20 to 30% too narrow, by our tests.", "With spin–orbit coupling a gap in r²SCAN+rVV10 is usually too narrow, so it needn't be nearer the real one than the gap without."], "caution": "The crystal's structure or ground state is in some doubt; see the notes after the results.", "values": {"electronic_permittivity": 6.35, "refractive_index": 2.52, "principal_refractive_indices": [2.394, 2.554, 2.608], "birefringence": 0.214, "reflectance_below_the_gap": 0.186, "electronic_polarisability_Å3_per_formula_unit": 5.72, "electronic_permittivity_tensor": [[5.73, 0, 0], [0, 6.8, 0], [0, 0, 6.52]], "born_charges_e": [{"site": "Pb", "mean": 3.09, "tensor": [[2.53, 0, -0.12], [0, 3.5, 0], [0.24, 0, 3.24]]}, {"site": "O", "mean": -3.09, "tensor": [[-2.53, 0, 0.38], [0, -3.5, 0], [0.51, 0, -3.24]]}]}, "measured": ["Measured on PbO (litharge, P4/nmm): refractive index 2.61.", "Measured on PbO (phase not stated): refractive index 2.61 (average).", "Measured on PbO (phase not stated): refractive index 2.51 (at 590 nm).", "Measured on PbO (massicot, Pbcm): size of the birefringence 0.2.", "Measured on PbO (phase not stated): size of the birefringence 0.13."], "structure": {"cell": {"a": 6.057, "b": 4.871, "c": 5.07}, "sites": [["Pb", "4c", 0.229, 0.25, 0], ["O", "4c", 0.1344, 0.25, 0.444]], "relaxed_in": "r²SCAN+rVV10", "starting_structure": "a calculated one from the Open Quantum Materials Database"}, "ground_state": {"method": "r²SCAN+rVV10", "program": "dft", "energy_above_hull_meV_per_atom": 36, "magnetic_order": "none"}, "notes_on_the_results": {"notes": ["Light that passes straight through the layers has indices of 2.554 and 2.608, which differ by 0.054.", "The remaining notes are on the crystal's structure and ground state.", "In a separate calculation of its elastic constants at 0 K, a strain lowered the structure's energy, so it came out mechanically unstable. These values are for it undistorted.", "The crystal lies 36 meV per atom above another structure of this formula, a measured one (COD 9012701) in space group P4/nmm."]}, "run_times": {"this_property": ["HSE06 single point (4 atoms, 75 k-points): 6 s on 16 vCPUs (Intel Xeon).", "HSE06 DFPT permittivity and Born charges with their ground state (4 atoms, 75 k-points, further k-points of its own for the field's response): 19 s on 16 vCPUs (Intel Xeon).", "Together these used 6.7 vCPU-minutes."]}}